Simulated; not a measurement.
{"formula": "Lu2MnS4", "space_group": "Fd-3m", "property": "electric field gradients and quadrupole couplings", "method": {"name": "r²SCAN", "program": "dft", "known_error": "In our tests on 74 crystals, none a known magnet or with a U, 83 quadrupole couplings lay typically 10% from the measured ones, but small ones can be far off, and in four salts with nearly degenerate d orbitals Fe's Mössbauer splittings were mostly 1.6 to 3 times too large."}, "notes": ["The gradients are for atoms at rest. Vzz is the tensor's principal value of largest size. A coupling is the size of eQVzz/h, for the isotope's tabulated quadrupole moment Q (Stone, IAEA, INDC(NDS)-0833, 2021).", "Spin–orbit coupling is left out, which can move the gradients at and beside Lu. In our tests it moved some heavy elements' by next to nothing, and Bi's in Bi₂Se₃ by over half.", "The gradients are those of the magnetic state, whose order, uneven filling of the orbitals or slight distortion can give a site a gradient or an asymmetry that the structure's symmetry forbids. Where it makes a site's atoms differ, the largest is given. An NQR line leaves out the hyperfine field of that order, which would split it.", "The remaining notes are on the crystal's structure and ground state.", "r²SCAN can choose the wrong magnetic order, or give one to a crystal that really has none."], "caution": "The crystal's structure or ground state is in some doubt; see the notes after the results.", "values": {"sites": {"Lu": {"Vzz_1e21_V_per_m2": 1.22, "asymmetry": 0.01, "isotope": "175Lu", "quadrupole_coupling_size_MHz": 103, "highest_NQR_line_MHz": 22.1}, "Mn": {"Vzz_1e21_V_per_m2": 0.0}, "S": {"Vzz_1e21_V_per_m2": 3.59, "asymmetry": 0.0, "Vzz_axis": "along ⟨111⟩ (towards a neighbouring Mn)", "isotope": "33S", "quadrupole_coupling_size_MHz": 6.02, "highest_NQR_line_MHz": 3.01}}}, "structure": {"origin_choice": 2, "cell": {"a": 10.899}, "sites": [["Lu", "16c", 0, 0, 0], ["Mn", "8b", 0.375, 0.375, 0.375], ["S", "32e", 0.2453, 0.2453, 0.2453]], "relaxed_in": "r²SCAN", "starting_structure": "a measured one from the Crystallography Open Database"}, "ground_state": {"method": "r²SCAN", "program": "dft", "energy_above_hull_meV_per_atom": 0, "magnetic_order": "antiferromagnetic"}, "notes_on_the_results": {"notes": ["Among the atoms of S, Vzz lies along 4 different directions.", "By Löwdin's projections, S's p orbital along the axis of Vzz holds 1.60 electrons, and the two across it 1.64 each on average. These counts move charge from anions to cations, so they compare only between sites with like neighbours, and to about 0.03 electron. In our tests an imbalance of under 0.2 electron followed the gradient poorly.", "The remaining notes are on the crystal's structure and ground state.", "Without a U, the gap in r²SCAN of a compound with moments on an open d shell can be several times too narrow."]}, "run_times": {"this_property": ["r²SCAN single point with electric field gradients (28 atoms, 64 k-points, spin-polarised): 33 s on 16 vCPUs (AMD EPYC).", "r²SCAN single point (28 atoms, 64 k-points, spin-polarised): 49 s on 16 vCPUs (AMD EPYC).", "Together these used 22 vCPU-minutes."]}}